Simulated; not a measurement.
{"material": "amorphous SiO₂/largely crystalline HfO₂ with an oxide layer of 75% Eu and 25% U", "family": "dipole layers between amorphous silica and largely crystalline hafnia", "design": {"dopant": "Eu", "codopant": "U", "share": 25}, "added_cations_1e14_per_cm2": {"Eu": 5.44, "U": 1.81}, "method": "Learned potentials made this structure. NEP89 quenched the two films, and PET-MAD relaxed them, and then, with every mass set to 25 u, melted the middle of the stack at 5000 K, held it at 3200 K for 4.5 ps, cooled it to 1400 K in 9 ps and then to 100 K, and relaxed it. r²SCAN in VASP at 420 eV (PAW, Γ point, dipole correction) then relaxed it for up to 12 steps, towards 0.12 eV/Å. Atoms tagged 0 stayed where the potentials put them, and those tagged 2 moved as one body. A threshold shift is the vacuum step of a blank, which is the same stack with a layer of HfO₂, less this stack's. The learned potential is poor for open 4f shells, so it melted Y in place of Eu, and only the DFT relaxation tells the two apart. There Eu is trivalent, with its 4f electrons held in the core, so their levels are left out of the gap. Our DFT code has no PAW file of Eu, Gd or Yb with 4f in the core, so VASP calculated these cells. The undoped ones are our DFT code's.", "check_against_measurements": "This method missed its check: for six elements, differences between mean shifts were 0.32 V off, where 0.25 was allowed and predicting no change gives 0.44. That supports a large change's direction, and not its size. The other quantities are unchecked. No measured shift was compared for Eu. No measured shift was compared for U.", "limits": "There is no silicon channel, gate metal or fixed charge, and the layer was put at the interface by hand. The potentials have no explicit long-range electrostatics. PET-MAD's energies favour large dipoles more than r²SCAN's do, so it probably exaggerates differences between layers. The slab's free faces can set its gap. The melt's height is fixed by an assumed volume for each oxide, which the added thickness mostly repeats.", "note": "This is one small glass. Its step scatters from glass to glass by 0.6 to 1.2 V, depending on the layer, so only the mean of many is a prediction. A state's shares are of its weight inside VASP's PAW spheres, and another division would give other shares.", "zero_of_the_shifts": "The blank only adds HfO₂ to HfO₂, which should shift nothing, yet its vacuum step lies 0.26 ± 0.05 V from that of the stack with no layer, for an unknown cause. So the zero of these shifts is unsure by about that much, and those from the blank were mostly more negative than the measured ones.", "threshold_shift_of_all_cells_V": {"mean": -0.337, "standard_error": 0.071, "cells": 123, "mean_from_the_stack_with_no_layer": -0.099}, "r2SCAN": {"vacuum_step_hafnia_less_silica_eV": -0.246, "slab_gap_eV": 1.087, "highest_filled_state_shares": {"Si": 0.0, "O": 0.94, "Hf": 0.06, "Eu": 0.0, "U": 0.0}, "lowest_empty_state_shares": {"Si": 0.0, "O": 0.06, "Hf": 0.01, "Eu": 0.01, "U": 0.93}, "threshold_shift_V": -1.532, "largest_force_left_eV_per_angstrom": 0.421, "dopants": {"Eu": {"effective_coordination_number": 5.47, "oxygen_bond_angstrom": 2.337, "share_of_its_oxygens_on_Si": 0.38, "share_of_its_oxygens_on_Hf": 0.62}, "U": {"effective_coordination_number": 5.48, "oxygen_bond_angstrom": 2.083, "share_of_its_oxygens_on_Si": 0.0, "share_of_its_oxygens_on_Hf": 0.92}}, "Si_O_Si_bridges": 44, "oxygens_on_one_Si": 8, "O_O_bonds": 0}, "structure_from_the_learned_potentials": {"cell_angstrom": [10.5, 10.5, 30.0], "elements": "Si O O Si O O O O O O O O O O Si O O O O Si O Si O Si O O O Si O O Si O Si Si O O O O O Si O O Si Si Si Si Si O O O O O O Si Si O O O Si Si Si Si O O O O O O Si Si O O O O O Hf O O Hf Hf O O O Hf Hf O Hf O Hf O O Hf O O O O O O O O O O Hf Hf O Hf O Hf Hf Hf O O Hf O O O O O O O O Hf O O O O O O Hf O O Hf O Hf Hf O Hf O Hf Hf Hf O O O O Eu O O O Eu Eu O O Eu U O U O O O O Eu O O O O Eu", "tags": "01100000110010110111111101010010011001101110101111100110110000110000011012222112121222122211122222122121112111112111221112112121122211112221212211111111111111111111111", "positions_angstrom": [[5.218, 5.362, 8.183], [1.375, 4.74, 13.035], [8.049, 3.935, 9.452], [4.324, 3.213, 6.294], [1.137, 1.319, 6.11], [6.629, 0.207, 6.312], [0.399, 10.289, 8.264], [4.559, 6.758, 7.624], [2.351, 4.02, 10.424], [2.256, 10.214, 12.281], [2.836, 3.386, 5.652], [2.194, 7.564, 6.84], [0.81, 8.314, 10.182], [7.838, 1.337, 8.43], [1.499, 2.961, 9.567], [9.858, 5.959, 10.187], [4.456, 1.588, 6.423], [8.966, 9.204, 9.939], [5.764, 6.638, 12.13], [9.388, 1.494, 12.348], [5.324, 5.355, 9.827], [4.53, 9.714, 9.587], [2.357, 7.917, 13.681], [5.751, 1.103, 11.248], [0.028, 6.51, 5.691], [9.147, 10.377, 12.392], [10.154, 7.907, 7.845], [0.338, 6.988, 11.031], [5.563, 3.87, 5.418], [4.366, 4.037, 7.717], [1.987, 1.289, 11.996], [4.326, 9.26, 6.471], [7.028, 4.199, 6.12], [9.477, 4.698, 9.255], [10.066, 7.338, 12.376], [3.38, 8.829, 8.836], [7.637, 2.713, 6.328], [7.327, 8.525, 12.222], [4.703, 9.006, 12.754], [1.472, 2.885, 6.388], [6.254, 4.169, 12.293], [5.422, 8.504, 10.252], [5.755, 8.196, 11.795], [0.607, 7.782, 6.522], [2.316, 4.977, 11.741], [0.201, 0.11, 6.643], [8.206, 9.618, 11.312], [3.891, 4.944, 12.169], [1.756, 1.566, 10.392], [0.831, 9.494, 16.046], [3.479, 10.13, 14.624], [1.792, 2.91, 7.98], [9.182, 0.542, 6.331], [5.369, 5.19, 11.459], [7.75, 2.357, 9.736], [9.522, 5.233, 7.741], [6.208, 2.329, 10.286], [4.364, 0.355, 10.75], [10.381, 8.952, 9.077], [7.81, 1.194, 6.828], [5.103, 0.162, 6.864], [3.623, 8.076, 7.41], [10.482, 3.481, 9.586], [8.83, 1.929, 10.893], [5.194, 0.178, 8.472], [0.514, 9.245, 5.807], [6.644, 5.122, 7.415], [0.252, 3.848, 5.915], [9.777, 5.136, 6.154], [3.094, 9.248, 13.3], [2.959, 2.243, 12.889], [8.309, 4.967, 5.432], [7.636, 0.079, 16.039], [5.429, 8.418, 22.757], [5.43, 5.699, 22.573], [1.932, 6.954, 24.155], [1.931, 5.7, 22.573], [1.004, 6.062, 16.276], [8.888, 10.415, 19.85], [5.427, 1.698, 24.146], [6.746, 4.634, 15.232], [3.677, 0.405, 24.511], [3.617, 9.635, 20.888], [7.178, 9.536, 23.043], [0.179, 4.291, 23.061], [1.926, 3.173, 22.764], [6.728, 4.81, 17.32], [7.175, 2.845, 24.58], [8.926, 1.698, 24.149], [8.928, 3.176, 22.768], [3.287, 4.414, 15.341], [6.555, 1.451, 17.188], [2.206, 0.053, 18.401], [7.178, 8.1, 24.577], [1.922, 0.45, 22.56], [8.933, 5.704, 22.579], [8.925, 0.451, 22.56], [1.931, 8.42, 22.756], [0.221, 9.939, 20.679], [0.176, 2.845, 24.582], [5.427, 0.447, 22.559], [7.844, 2.972, 16.854], [3.678, 4.288, 23.053], [2.02, 0.284, 20.399], [8.348, 5.114, 18.604], [5.292, 3.248, 20.308], [3.68, 8.102, 24.576], [1.813, 4.346, 19.909], [2.693, 9.856, 16.559], [8.91, 3.769, 20.099], [10.46, 2.934, 15.808], [3.655, 4.258, 20.771], [5.43, 6.952, 24.156], [4.908, 5.817, 17.471], [2.47, 3.785, 17.954], [9.266, 8.642, 18.307], [7.175, 0.404, 24.516], [3.682, 5.657, 24.528], [1.548, 6.022, 18.849], [6.897, 0.323, 18.824], [0.493, 1.727, 12.65], [3.68, 9.536, 23.039], [7.065, 3.994, 20.892], [9.91, 0.71, 17.89], [7.18, 5.657, 24.533], [9.262, 5.286, 14.569], [8.93, 8.423, 22.765], [7.344, 9.6, 20.938], [9.4, 9.579, 16.563], [5.429, 3.172, 22.761], [0.187, 5.658, 24.536], [1.925, 1.698, 24.148], [8.835, 1.844, 20.057], [5.526, 10.141, 20.288], [2.832, 5.571, 16.967], [4.676, 1.438, 20.129], [0.18, 9.538, 23.041], [0.174, 0.403, 24.516], [8.932, 6.955, 24.161], [8.662, 3.498, 15.057], [7.178, 4.29, 23.058], [5.541, 1.902, 15.498], [3.676, 2.846, 24.577], [0.184, 8.101, 24.575], [1.642, 2.187, 19.882], [5.716, 10.42, 14.574], [4.949, 10.128, 16.859], [6.95, 0.052, 10.902], [3.314, 7.886, 16.868], [1.697, 3.146, 14.48], [10.057, 6.495, 17.894], [10.437, 3.619, 18.538], [1.845, 6.399, 11.178], [7.6, 6.72, 14.577], [5.488, 8.033, 17.165], [8.616, 2.255, 13.537], [0.952, 2.138, 17.684], [7.28, 6.764, 16.863], [5.667, 1.377, 12.826], [9.236, 7.941, 15.374], [5.376, 8.417, 19.045], [0.537, 6.891, 14.252], [0.094, 4.414, 20.943], [2.167, 1.508, 16.224], [5.842, 8.131, 15.202], [5.811, 3.254, 18.37], [5.023, 3.369, 13.91]]}, "structure_after_r2SCAN": {"cell_angstrom": [10.5, 10.5, 30.0], "elements": "Si O O Si O O O O O O O O O O Si O O O O Si O Si O Si O O O Si O O Si O Si Si O O O O O Si O O Si Si Si Si Si O O O O O O Si Si O O O Si Si Si Si O O O O O O Si Si O O O O O Hf O O Hf Hf O O O Hf Hf O Hf O Hf O O Hf O O O O O O O O O O Hf Hf O Hf O Hf Hf Hf O O Hf O O O O O O O O Hf O O O O O O Hf O O Hf O Hf Hf O Hf O Hf Hf Hf O O O O Eu O O O Eu Eu O O Eu U O U O O O O Eu O O O O Eu", "tags": "01100000110010110111111101010010011001101110101111100110110000110000011012222112121222122211122222122121112111112111221112112121122211112221212211111111111111111111111", "positions_angstrom": [[5.218, 5.362, 8.183], [1.498, 4.85, 12.87], [8.09, 3.888, 9.424], [4.324, 3.213, 6.294], [1.137, 1.319, 6.11], [6.629, 0.207, 6.312], [0.399, 10.289, 8.264], [4.559, 6.758, 7.624], [2.613, 3.939, 10.383], [2.333, 10.216, 12.212], [2.836, 3.386, 5.652], [2.194, 7.564, 6.84], [0.648, 8.379, 10.343], [7.838, 1.337, 8.43], [1.574, 3.01, 9.574], [9.578, 6.086, 10.15], [4.456, 1.588, 6.423], [8.871, 9.154, 9.753], [6.148, 6.547, 11.93], [9.464, 1.362, 12.231], [5.397, 5.301, 9.796], [4.577, 9.667, 9.552], [2.401, 7.753, 13.213], [5.788, 1.041, 11.198], [0.028, 6.51, 5.691], [9.326, 10.249, 12.148], [10.154, 7.907, 7.845], [0.186, 6.933, 11.02], [5.563, 3.87, 5.418], [4.366, 4.037, 7.717], [2.034, 1.291, 11.968], [4.326, 9.26, 6.471], [7.028, 4.199, 6.12], [9.46, 4.744, 9.265], [9.994, 7.058, 12.463], [3.38, 8.829, 8.836], [7.637, 2.713, 6.328], [7.354, 8.615, 12.156], [4.748, 8.784, 12.509], [1.472, 2.885, 6.388], [6.175, 4.111, 12.368], [5.565, 8.453, 10.08], [5.892, 8.082, 11.612], [0.607, 7.782, 6.522], [2.398, 5.066, 11.547], [0.201, 0.11, 6.643], [8.234, 9.603, 11.154], [3.92, 5.318, 12.007], [1.76, 1.589, 10.375], [0.997, 8.729, 15.747], [3.644, 9.747, 14.469], [1.792, 2.91, 7.98], [9.182, 0.542, 6.331], [5.428, 5.16, 11.426], [7.766, 2.33, 9.732], [9.522, 5.233, 7.741], [6.229, 2.335, 10.32], [4.407, 0.277, 10.73], [10.381, 8.952, 9.077], [7.81, 1.194, 6.828], [5.103, 0.162, 6.864], [3.623, 8.076, 7.41], [10.627, 3.714, 9.717], [8.925, 1.922, 10.82], [5.194, 0.178, 8.472], [0.514, 9.245, 5.807], [6.644, 5.122, 7.415], [0.252, 3.848, 5.915], [9.777, 5.136, 6.154], [3.174, 9.102, 13.051], [2.984, 2.247, 12.875], [8.309, 4.967, 5.432], [7.822, -0.428, 15.91], [5.58, 7.622, 22.432], [5.581, 4.903, 22.248], [2.083, 6.158, 23.83], [2.082, 4.904, 22.248], [1.202, 5.372, 16.025], [9.04, 9.733, 19.726], [5.578, 0.902, 23.821], [6.941, 4.104, 15.194], [3.828, -0.391, 24.186], [3.747, 8.913, 20.586], [7.329, 8.74, 22.718], [0.33, 3.495, 22.736], [2.077, 2.377, 22.439], [6.86, 4.265, 17.254], [7.326, 2.05, 24.256], [9.077, 0.902, 23.824], [9.079, 2.381, 22.443], [3.485, 4.059, 15.267], [6.722, 0.926, 17.11], [2.331, -0.63, 18.133], [7.329, 7.304, 24.252], [2.073, -0.346, 22.235], [9.084, 4.908, 22.254], [9.076, -0.345, 22.235], [2.082, 7.624, 22.432], [0.399, 9.233, 20.42], [0.327, 2.049, 24.257], [5.578, -0.349, 22.234], [8.013, 2.426, 16.868], [3.829, 3.492, 22.728], [2.186, -0.405, 20.13], [8.487, 4.555, 18.467], [5.424, 2.497, 20.104], [3.831, 7.306, 24.251], [1.974, 3.733, 19.713], [2.844, 9.277, 16.33], [9.073, 3.085, 19.855], [10.552, 2.266, 15.702], [3.811, 3.523, 20.507], [5.58, 6.156, 23.831], [5.067, 5.299, 17.357], [2.649, 3.216, 17.766], [9.38, 8.123, 18.139], [7.326, -0.392, 24.191], [3.833, 4.861, 24.203], [1.721, 5.434, 18.653], [7.047, -0.306, 18.659], [0.522, 1.696, 12.609], [3.83, 8.741, 22.714], [7.218, 3.234, 20.602], [10.161, 0.11, 17.652], [7.331, 4.861, 24.208], [9.518, 4.643, 14.504], [9.081, 7.627, 22.44], [7.479, 8.838, 20.658], [9.562, 9.069, 16.418], [5.58, 2.376, 22.437], [0.338, 4.862, 24.211], [2.076, 0.902, 23.823], [9.039, 1.174, 19.779], [5.66, 9.426, 20.045], [2.993, 5.114, 16.924], [4.767, 0.71, 19.816], [0.331, 8.742, 22.716], [0.325, -0.392, 24.192], [9.083, 6.159, 23.836], [8.774, 2.938, 15.061], [7.329, 3.495, 22.733], [5.73, 1.384, 15.464], [3.827, 2.05, 24.252], [0.334, 7.305, 24.25], [1.802, 1.529, 19.617], [5.958, 9.952, 14.382], [5.071, 9.481, 16.673], [7.029, 0.088, 10.762], [3.446, 7.277, 16.585], [1.567, 3.326, 14.38], [10.128, 5.935, 17.676], [10.609, 3.069, 18.307], [1.643, 6.253, 10.782], [7.817, 6.111, 14.212], [5.669, 7.434, 16.909], [8.561, 1.891, 13.436], [1.165, 1.568, 17.486], [7.397, 6.228, 16.78], [5.72, 1.144, 12.785], [9.281, 7.376, 15.339], [5.547, 7.756, 18.803], [0.762, 6.812, 14.272], [0.26, 3.673, 20.687], [2.323, 0.906, 16.058], [6.058, 7.561, 14.942], [5.887, 2.675, 18.175], [5.056, 2.988, 13.99]]}, "run_times": ["melt and quench of 2 cells with the learned potential PET-MAD, 64 runs (167 atoms): 3,577 to 6,317 s each on 4 vCPUs (AMD EPYC, Intel Xeon).", "r²SCAN relaxation in VASP, 128 runs (167 atoms): 1,064 to 16,756 s each on 16 vCPUs (AMD EPYC, Intel Xeon).", "HSE06 single point in VASP, 4 runs (167 atoms): 1,799 to 2,546 s each on 16 vCPUs (AMD EPYC)."]}